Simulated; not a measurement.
{"formula": "AgInTe2", "space_group": "P-4m2", "property": "Seebeck coefficient against doping and temperature", "of": {"carriers": "holes"}, "method": {"name": "Boltzmann equation at a constant relaxation time, on r²SCAN's bands with spin–orbit coupling and without rVV10", "program": "The DFT code and BoltzTraP2 26.3.1", "known_error": "In our tests on six undoped semimetals at 300 K, it had the wrong sign in four, and missed the measured coefficients by 9 to 177 μV/K. In later tests with the DFT code on ScAs and WSi₂, whose bands overlap by over 1 eV, it had the right signs, and missed their small coefficients by up to 7 μV/K. In our tests on 18 doped crystals with gaps under 1 eV in r²SCAN, it missed 76 measured coefficients by 24 μV/K in the median, and nine in ten by under 100."}, "notes": ["BoltzTraP2 interpolated the bands from 155 k-points that symmetry leaves distinct, and misses further points near the edges by about 1 meV.", "The undoped values hang on the gap, and the coefficient above all on the assumption that electrons and holes have the same relaxation time.", "Each mass is that of one parabolic band with as many holes and the same conductivity or Seebeck coefficient. Those are of the holes alone, and count the undoped crystal's own among them.", "The values without an axis are for grains of all orientations side by side.", "While one sign of carrier conducts, the coefficient depends on how the relaxation time changes with energy, and not on its length. The second set of values has scattering in proportion to the density of states, which in doped crystals missed measurements by more, nearly always falling short, and sometimes had the wrong sign.", "Doping only moves the Fermi level in the static crystal's bands, which is crude at 10²¹ per cm³. Phonon drag and polarons are left out, and whether the crystal can be so doped or so heated isn't calculated.", "The remaining notes are on the crystal's structure and ground state.", "The ground state's two gaps alone don't show whether spin–orbit coupling has inverted the bands.", "r²SCAN+rVV10 puts Cu's and Ag's filled d levels too high, so such a compound's gap is typically 0.6 to 1.1 eV too narrow, and can close.", "With spin–orbit coupling a gap in r²SCAN+rVV10 is usually too narrow, unless the bands are inverted, so it needn't be nearer the real one than the gap without."], "caution": "Some of these results are doubtful; see the notes after them.", "structure": {"cell": {"a": 4.518, "c": 6.544}, "sites": [["Ag", "1a", 0, 0, 0], ["In", "1c", 0.5, 0.5, 0.5], ["Te", "2g", 0, 0.5, 0.2431]], "relaxed_in": "r²SCAN+rVV10", "starting_structure": "a calculated one from the Alexandria database"}, "values": {"net_doping_per_cm3": [1e+18, 1e+19, 1e+20, 1e+21], "seebeck_coefficient_microvolt_per_K": {"300 K": [282, 215, 101, 35], "600 K": [-67, 243, 174, 74], "900 K": [-97, 49, 223, 109]}, "seebeck_coefficient_with_scattering_by_density_of_states_microvolt_per_K": {"300 K": [-190, 46, 51, 3], "600 K": [-112, -167, 43, 10], "900 K": [-75, -106, -66, 21]}, "seebeck_coefficient_by_axis_microvolt_per_K": {"a": {"300 K": [273, 208, 102, 36], "600 K": [-68, 240, 176, 78], "900 K": [-97, 49, 227, 116]}, "c": {"300 K": [306, 230, 100, 32], "600 K": [-66, 249, 172, 64], "900 K": [-96, 48, 216, 91]}}, "conductivity_over_relaxation_time_1e18_per_ohm_m_s": {"300 K": [0.081, 0.6, 4.9, 39], "600 K": [0.46, 0.62, 4.8, 39], "900 K": [1.4, 1.2, 4.6, 37]}, "conductivity_over_relaxation_time_by_axis_1e18_per_ohm_m_s": {"a": {"300 K": [0.088, 0.63, 5.1, 41], "600 K": [0.48, 0.64, 4.9, 41], "900 K": [1.5, 1.3, 4.8, 40]}, "c": {"300 K": [0.065, 0.54, 4.7, 35], "600 K": [0.41, 0.57, 4.5, 34], "900 K": [1.3, 1.1, 4.2, 31]}}, "undoped_seebeck_coefficient_microvolt_per_K": {"300 K": -164, "600 K": -114, "900 K": -110}, "undoped_seebeck_coefficient_with_scattering_by_density_of_states_microvolt_per_K": {"300 K": -176, "600 K": -95, "900 K": -71}, "undoped_seebeck_coefficient_by_axis_microvolt_per_K": {"a": {"300 K": -162, "600 K": -114, "900 K": -110}, "c": {"300 K": -169, "600 K": -116, "900 K": -109}}, "undoped_conductivity_over_relaxation_time_1e18_per_ohm_m_s": {"300 K": 0.076, "600 K": 0.53, "900 K": 1.4}, "undoped_conductivity_over_relaxation_time_by_axis_1e18_per_ohm_m_s": {"a": {"300 K": 0.082, "600 K": 0.56, "900 K": 1.5}, "c": {"300 K": 0.064, "600 K": 0.48, "900 K": 1.3}}, "undoped_carriers_of_each_sign_per_cm3": {"300 K": 1.2e+17, "600 K": 1.4e+18, "900 K": 6e+18}, "fermi_level_below_the_valence_band_top_eV": {"300 K": [-0.04, 0.03, 0.14, 0.41], "600 K": [-0.12, -0.04, 0.11, 0.4], "900 K": [-0.17, -0.11, 0.06, 0.37]}, "conductivity_mass_in_electron_masses": {"300 K": [0.4, 0.47, 0.57, 0.72], "600 K": [0.54, 0.55, 0.59, 0.73], "900 K": [0.6, 0.6, 0.63, 0.76]}, "seebeck_mass_in_electron_masses": {"300 K": [0.4, 0.51, 0.79, 1.2], "600 K": [0.69, 0.71, 0.83, 1.3], "900 K": [0.85, 0.86, 0.93, 1.3]}, "highest_power_factor_over_relaxation_time_1e10_W_per_m_K2_s": {"300 K": 5.1, "600 K": 21, "900 K": 44}, "doping_at_that_power_factor_per_cm3": {"300 K": 1e+20, "600 K": 1e+21, "900 K": 1e+21}, "seebeck_coefficient_at_that_power_factor_microvolt_per_K": {"300 K": 94, "600 K": 74, "900 K": 109}, "with_a_coefficient_of_at_least_100_microvolt_per_K": {"highest_power_factor_over_relaxation_time_1e10_W_per_m_K2_s": {"300 K": 5.1, "600 K": 18}, "doping_at_that_power_factor_per_cm3": {"300 K": 1e+20, "600 K": 4e+20}, "seebeck_coefficient_at_that_power_factor_microvolt_per_K": {"300 K": 101, "600 K": 100}}, "gap_of_these_bands_eV": 0.1}, "ground_state": {"method": "r²SCAN+rVV10", "program": "dft", "energy_above_hull_meV_per_atom": 10, "magnetic_order": "none"}, "notes_on_the_results": {"notes": ["The undoped crystal's own electrons and holes change the coefficient by 10 μV/K or more up to 10¹⁸ per cm³ at 300 K, up to 10¹⁹ at 600 K and up to 10²⁰ at 900 K, and the second set's often at heavier doping and lower temperature too. Those values, of which some even have their sign reversed, hang on the gap, and on giving electrons and holes the same relaxation time. r²SCAN usually makes a gap too narrow. HSE06 gives these bands a gap of 0.45 eV.", "The bands have a gap of 0.10 eV, against a gap of 0.29 eV without spin–orbit coupling. A narrow gap or an overlap can change much with the method, and these results with it.", "Within 0.3 eV of their top, the valence bands have maxima at Γ (one valley) and at Γ (one valley, 0.10 eV lower).", "The highest power factor is sought among the dopings of 10¹⁷ to 10²¹ per cm³ that give the coefficient the carriers' own sign, and leave the Fermi level within 0.5 eV of the gap. At 600 and 900 K it is still rising at one of those limits. At 300 and 600 K its coefficient is under 100 μV/K in size, so the carriers' own conduction of heat would leave a poor thermoelectric.", "The remaining notes are on the crystal's structure and ground state.", "The crystal lies 10 meV per atom above another structure of this formula, a measured one (COD 1509412) in space group I-42d."]}, "run_times": {"this_property": ["r²SCAN single point, 2 runs (4 atoms): 6 s (64 k-points) and 8 s (256 k-points) on 4 vCPUs (AMD EPYC).", "r²SCAN single point with band energies, 3 runs (4 atoms, 245 k-points): from 7 s (bands at 13 k-points) to 16 s (bands at 108 k-points) on 4 vCPUs (Intel Xeon), summing to 31 s.", "r²SCAN+SOC single point with band energies, 3 runs (4 atoms, 150 k-points): from 21 s (bands at 12 k-points) to 33 s (bands at 49 k-points) on 4 vCPUs (AMD EPYC), summing to 87 s.", "r²SCAN+SOC single point with band energies (4 atoms, 150 k-points, bands at 87 k-points): 13 s on 16 vCPUs (AMD EPYC).", "BoltzTraP2, band interpolation and Boltzmann transport (4 atoms, 8 bands, 155 irreducible k-points): 10 s on 4 vCPUs (AMD EPYC).", "BoltzTraP2, band interpolation and search for valleys (4 atoms, 8 bands, 155 irreducible k-points): 9 s on 4 vCPUs (AMD EPYC).", "Together these used 14 vCPU-minutes."]}}